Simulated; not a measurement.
{"formula": "Sc6Os7Al16", "space_group": "Fm-3m", "property": "Mössbauer parameters", "of": {"nucleus": "189Os"}, "method": {"name": "r²SCAN", "program": "dft", "known_error": "These runs use's own PAW data, which differ from the ground state's."}, "notes": ["The parameters are for atoms at rest. Velocities are for the γ ray of 36.2 keV. The coupling is eQVzz, for the ground level's tabulated quadrupole moment Q of +860 mb (Stone, IAEA, INDC(NDS)-0833, 2021). A site's number counts its element's sites in the structure's order.", "The isomer shift is against a source of ¹⁸⁹Ir, from the density at the nucleus by a straight line that is fitted to the measured shifts of 5 sites. So few sites, none of them in an alloy, make the known error itself unsure, and three of them are complex ions, which we calculated in salts of our own choice. We haven't compared this nucleus's calculated couplings with measured ones.", "Spin–orbit coupling is left out, which can move the gradients at and beside Os. In our tests it moved some heavy elements' by next to nothing, and Bi's in Bi₂Se₃ by over half."], "structure": {"cell": {"a": 12.341}, "sites": [["Sc", "24e", 0.2856, 0, 0], ["Os", "4a", 0, 0, 0], ["Os", "24d", 0, 0.25, 0.25], ["Al", "32f", 0.1211, 0.1211, 0.1211], ["Al", "32f", 0.3366, 0.3366, 0.3366]], "relaxed_in": "r²SCAN", "starting_structure": "a calculated one from the Materials Project"}, "values": {"sites": {"Os1": {"isomer_shift_mm_per_s": -0.43, "quadrupole_coupling_mm_per_s": 0}, "Os2": {"isomer_shift_mm_per_s": -0.58, "quadrupole_coupling_mm_per_s": 6.76, "Vzz_1e21_V_per_m2": 9.49, "asymmetry": 0.34, "Vzz_axis": "along ⟨110⟩"}}, "mean_isomer_shift_mm_per_s": -0.56}, "ground_state": {"method": "r²SCAN", "program": "dft", "energy_above_hull_meV_per_atom": 3, "magnetic_order": "none"}, "notes_on_the_results": {"notes": ["At Os2, a coarser mesh of k-points changes the quadrupole coupling by 0.38 mm/s.", "By Löwdin's projections in the DFT code, Os1's d orbitals hold 7.52 electrons; Os2's d orbitals hold 7.35 electrons, and dxy + dx²−y² − (dxz + dyz)/2 − dz² is 0.00, with z along the axis of Vzz. These counts move charge from anions to cations, so they compare only between sites with like neighbours, and to about 0.03 electron. A positive imbalance makes Vzz more positive, but uneven p orbitals, which aren't counted, often outweigh it.", "The remaining notes are on the crystal's structure and ground state.", "Spin–orbit coupling takes the ground state's density of states at the Fermi level from 0.44 to 0.55 per eV per atom."]}, "run_times": {"this_property": ["r²SCAN single point with electric field gradients (29 atoms, 6×6×6 k-mesh): 54 s on 4 vCPUs (Intel Xeon).", "r²SCAN single point with electric field gradients on a coarser k-mesh as a check (29 atoms, 5×5×5 k-mesh): 13 s on 4 vCPUs (Intel Xeon).", "r²SCAN single point (29 atoms, 6×6×6 k-mesh): 12 s on 16 vCPUs (AMD EPYC).", "Together these used 7.7 vCPU-minutes."]}}